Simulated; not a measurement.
{"formula": "DyNi2B2", "space_group": "C2/c", "property": "electric field gradients and quadrupole couplings", "method": {"name": "r²SCAN", "program": "our DFT code", "known_error": "In our tests on 74 crystals, 83 quadrupole couplings of various elements lay typically 10% from the measured ones, and within 25% four times in five, though small ones can be far off."}, "notes": ["The gradients are for atoms at rest. Vzz is the tensor's principal value of largest size. A coupling is the size of eQVzz/h, for the isotope's tabulated quadrupole moment Q (Stone, IAEA, INDC(NDS)-0833, 2021).", "The gradient at Ni is less sure than the known error says. In our repeats of gradients over 0.3 × 10²¹ V/m² that passed our other checks, our DFT code's and VASP's sizes differed by over a quarter at 17 of 48 sites of Ni and 12 of 44 of Ir, against 4% of all others.", "In our tests on five metals of lanthanides with 4f in the core, each relaxed in both codes, our DFT code's and VASP's gradients at atoms other than the lanthanide and Pt differed by up to a quarter, and small ones and their asymmetries by more.", "Any hyperfine field from the 4f moments of Dy is left out.", "The remaining notes are on the crystal's structure and ground state.", "Dy is calculated as trivalent, with its 4f electrons held in the core, so their moment and levels are left out. Its PAW file is pslibrary's, regenerated with an added f projector that was set by agreement with VASP."], "caution": "Some of these results are doubtful; see the notes after them.", "values": {"sites": {"Dy": {"Vzz_1e21_V_per_m2": null}, "Ni": {"Vzz_1e21_V_per_m2": -2.49, "asymmetry": 0.81, "isotope": "61Ni", "quadrupole_coupling_size_MHz": 9.76, "highest_NQR_line_MHz": 5.39}, "B": {"Vzz_1e21_V_per_m2": 0.83, "asymmetry": 0.58, "Vzz_axis": "at 82° to its shortest bond (to B)", "isotope": "11B", "quadrupole_coupling_size_MHz": 0.816, "highest_NQR_line_MHz": 0.43}}}, "structure": {"cell": {"a": 8.361, "b": 5.254, "c": 6.798, "beta": 126.92}, "sites": [["Dy", "4e", 0, 0.1196, 0.25], ["Ni", "8f", 0.1253, 0.4054, 0.7002], ["B", "8f", 0.1707, 0.326, 0.0259]], "relaxed_in": "r²SCAN", "starting_structure": "a calculated one from the Materials Project"}, "ground_state": {"method": "r²SCAN", "program": "our DFT code", "energy_above_hull_meV_per_atom": 0, "magnetic_order_without_4f_moments": "none"}, "notes_on_the_results": {"notes": ["In 10²¹ V/m², Vzz comes out as +13.2 (asymmetry 0.03) at Dy. That isn't given as a value, since the 4f electrons are frozen as a round shell, which leaves out their own gradient.", "By Löwdin's projections, B's p orbital along the axis of Vzz holds 0.89 electrons, and the two across it 0.97 each on average. These counts move charge from anions to cations, so they compare only between sites with like neighbours, and to about 0.03 electron. In our tests an imbalance of under 0.2 electron followed the gradient poorly.", "At Ni, a coarser mesh of k-points may change the gradient by up to a quarter, or by 0.04 × 10²¹ V/m² where it is small.", "Where the asymmetry is near 1, Vzz's sign and axis say little."]}, "run_times": {"this_property": ["Our DFT code, r²SCAN single point with electric field gradients, 2 runs (10 atoms): 18 s (1,536 k-points) and 54 s (3,468 k-points) on 16 vCPUs.", "Our DFT code, r²SCAN single point (10 atoms, 720 k-points): 13 s on 16 vCPUs (AMD EPYC).", "Together these used 23 vCPU-minutes."]}}